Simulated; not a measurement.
{"formula": "Tb2Cu2In", "space_group": "P4/mbm", "property": "surface energy and work function", "of": {"face": "(1 1 0)", "terminations": ["half a plane of Tb, with 2 In at 0.81 Å beneath it as cut", "half a plane of Tb, with Cu at 0.58 Å beneath it as cut"]}, "method": {"name": "r²SCAN on a slab", "program": "our DFT code", "known_error": "In our r²SCAN tests, work functions were 0.2 eV too low on average and up to 0.7 (37 faces of 16 crystals), and five elements' mean surface energies within 21% of measurement; compounds' are untested."}, "notes": ["The surface stress is rough: in our test on one face of a metal, it went from 0.8 to 1.9 N/m with the mesh and the thickness.", "The cut leaves half of one plane on each side, and a face that ends in a whole plane can have very different values.", "The slab's two sides differ, so its energy and stress are their means, and any pair of numbers is in the order of the terminations.", "The slab is bare and stoichiometric. A learned potential (PET-OMat) chose its cut and starting positions, from which r²SCAN relaxed it, with its middle held. A reconstruction may have been missed, and no other thickness was tried.", "The remaining notes are on the crystal's structure and ground state.", "Tb is calculated as trivalent, with its 4f electrons held in the core, so their moment and levels are left out. Its PAW file is pslibrary's, regenerated with an added f projector that was set by agreement with VASP."], "values": {"mean_surface_energy_J_per_m2": 1.37, "work_function_eV": [3.85, 3.63], "mean_tensile_surface_stress_averaged_over_directions_N_per_m": 0.8, "outer_atoms_move_out_from_slab_middle_A": [{"Tb": -0.17}, {"Tb": -0.25}]}, "structure": {"cell": {"a": 7.516, "c": 3.723}, "sites": [["Tb", "4g", 0.1739, 0.6739, 0], ["Cu", "4h", 0.3808, 0.8808, 0.5], ["In", "2b", 0, 0, 0.5]], "relaxed_in": "r²SCAN", "starting_structure": "a calculated one from the Materials Project", "slab": {"atoms": 60, "thickness_A": 15.9, "surface_cell": {"a": 3.72, "b": 21.26, "gamma": 90.0}}}, "ground_state": {"method": "r²SCAN", "program": "our DFT code", "energy_above_hull_meV_per_atom": 0, "magnetic_order_without_4f_moments": "none"}, "notes_on_the_results": {"notes": ["The cut breaks 15.2 Tb–In (3.34 Å), 12.6 Tb–Cu (2.88 to 2.91 Å), 10.1 Cu–In (3.00 Å) and 1.3 Tb–Tb (3.70 Å) bonds per nm², for the two new faces together.", "Another cut of this face gives 1.34 J/m², as the mean of its two sides.", "Another cut of this face gives 1.37 J/m²."]}, "run_times": {"this_property": ["The learned potential PET-OMat, first guess at the structure, which DFT may not use (10 atoms): 9 s on 4 vCPUs (Intel Xeon).", "The learned potential PET-OMat, screening and relaxations of candidate slabs, 3 runs (at most 112 atoms): from 28 s (1 face) to 3.0 min (10 faces) on 16 vCPUs, summing to 4.3 min.", "Our DFT code, r²SCAN relaxation in a fixed cell, 5 runs (cell with vacuum): from 52 s (20 atoms, 50 k-points, 5 steps) to 6.5 min (60 atoms, 20 k-points, 5 steps) on 16 vCPUs (Intel Xeon), summing to 14 min.", "Our DFT code, r²SCAN single point, 9 runs: from 17 s (10 atoms, 1,170 k-points) to 6.8 min (60 atoms, 45 k-points, cell with vacuum) on 16 vCPUs, summing to 16 min.", "Together these used 8.9 vCPU-hours.", "These runs were for 5 cuts of its faces together."]}}